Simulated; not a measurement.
{"title": "HF breaking the Si–N back bond (to *N) of (*N)₂(*NH)Si(OH), with a second HF as the proton's relay, on β-Si₃N₄(0001) with 6.0 OH and 6.0 NH per nm²", "sort": "cleavage of a back bond", "process": "chemical etching, by neutral molecules or atoms in a vacuum, with no ions, light or solvent", "equation": "(*N)₂(*NH)Si(OH) + HF(g) + HF(g) → (*N)(*NH)SiF(OH) + *NH + HF(g)", "notation": "A star marks an atom that is bound to the rest of the solid, a dot a dangling bond, and (g) one molecule or atom in the gas.", "surface": "β-Si₃N₄(0001) with 6.0 OH and 6.0 NH per nm².", "molecules": ["HF, hydrogen fluoride"], "series": [{"series": "A molecule breaks one of a surface atom's bonds (the etchant: HF; the surface: β-Si₃N₄(0001) with 6.0 OH and 6.0 NH per nm²; the site: 1; the bond: to *N (a back bond); the atom's end groups: (OH); the atom's bonds to the solid: 3)", "what_changes": "the proton's relay", "here": "HF"}, {"series": "A molecule breaks one of a surface atom's bonds (the etchant: HF; the proton's relay: HF; the surface: β-Si₃N₄(0001) with 6.0 OH and 6.0 NH per nm²; the site: 1; the atom's end groups: (OH); the atom's bonds to the solid: 3; the kind of bond: one to the solid)", "what_changes": "the bond", "here": "to *N (a back bond)"}, {"series": "A molecule breaks one of a surface atom's bonds (the etchant: HF; the proton's relay: HF; the surface: β-Si₃N₄(0001) with 6.0 OH and 6.0 NH per nm²; the site: 1; the bond: to *N (a back bond); the atom's bonds to the solid: 3)", "what_changes": "the atom's end groups", "here": "(OH)"}, {"series": "A molecule breaks one of a surface atom's bonds (the etchant: HF; the proton's relay: HF; the atom's end groups: (OH); the atom's bonds to the solid: 3; the kind of bond: one to the solid)", "what_changes": "the surface and its site, and where an atom has unlike bonds the one that breaks", "here": "β-Si₃N₄(0001) with 6.0 OH and 6.0 NH per nm²; site 1; (*N)₂(*NH)Si(OH); bond to *N (a back bond)"}], "method": {"slab": "The slab was cut from the bulk crystal, with five atomic planes. Its lowest layers are held at the bulk's places, and their cut bonds are capped with H. Its top was annealed with the learned potential PET-MAD-S 1.6, and r²SCAN+rVV10 then chose among several forms. For this record DFT relaxed all but the 60 held atoms of the slab's 150 (Si₄₅N₆₀H₃₆O₉), in a periodic cell of 13.16 by 13.16 Å at 120° (1.50 nm²) that is 25 Å high. The cell's sides and the held atoms' places were set beforehand, with our DFT code, another plane-wave PAW code.", "dft": "Plane-wave PAW DFT in VASP 6.6.1, with a cutoff of 500 eV, the Γ point alone, Gaussian smearing of 0.01 eV and a dipole correction. Each gas is one molecule in a box, at the same cutoff. The PAW datasets are VASP's F_GW_new, H_GW, N_GW_new, O_GW_new and Si, whose projectors are applied in real space on slabs. Structures were converged on r²SCAN+rVV10's own forces, to 0.03 eV/Å unless a doubt says otherwise, by our optimiser, in which a learned potential only chooses the next point. Each energy is then a single point from a fresh start, with its total moment held at a whole number. Where a closed shell on a slab had orbitals that polarise easily, or a narrow gap, a start with opposed moments was tried too, and a triplet if that won, if the gap was narrow or, in r²SCAN+rVV10, if one atom had filled and empty levels close together. A molecule with a small gap was tried at other total moments. Other methods began from r²SCAN+rVV10's moments, and on a slab kept an open shell's total. The lowest state is given, and that search can miss a lower one. The values in HSE06-D3(BJ), rev-vdW-DF2 and RPBE are such single points on r²SCAN+rVV10's structures, and not those methods' own minima or saddles. RPBE has no dispersion term, so can put a state that dispersion binds, as it does a large adsorbed molecule, far too high. Short launches in RPBE start each run, seed its spins, and print the charges of r²SCAN+rVV10's orbitals, which they then hold still. Their energies and forces, of which VASP can warn, aren't used. HSE06's exact exchange is on VASP's coarser grid (PRECFOCK = Fast), which by an estimate puts about 1% of such cases off by 0.02 to 0.05 eV, or over 10% of a small value.", "search": "Paths were searched with the potential PET-MAD (PET-MAD-S 1.6, learned from r²SCAN without spin), with D3(BJ) added. From 2 choices of reacting atoms it relaxed 156 poses with the bonds half made, tried to climb from 6 of them to saddles, and drove the bonds from 16 other starts, and found 8 paths, repeats included. 4 of the lowest paths were then tried in DFT. The record gives one that runs downhill from the gas if there is one, and otherwise the lowest, preferring those without side reactions. Each saddle has a negative curvature in DFT, and was followed down on both sides. A lower path, or another reaction altogether, may exist. Any barrier between the gas and the path's start wasn't searched for in DFT. Beside those counts, a second search from 24 new starts, with another learned potential, offered DFT two further paths. The lowest product was also sought by a second search, from new starts. Adsorbed forms were then sought again, by 238 relaxations on PET-MAD, this time also keeping those in which a proton passes to a base. DFT relaxed none of the new forms. DFT also relaxed an adsorbed form that an earlier search had met on this surface, for this step or another. That gave the adsorbed complex.", "clusters": "A value “on a cluster” is the slab's in HSE06-D3(BJ), plus the named method's less HSE06-D3(BJ)'s on H13F2N3OSi3, which is cut from each structure around the reacting atoms, with H on its 9 cut bonds. A gas is its own cluster. Those runs are PySCF's, all-electron and scalar-relativistic (X2C), with density fitting and no counterpoise correction. The functionals are in x2c-TZVPPall with added diffuse functions, and the VV10 and rVV10 terms are evaluated on densities that were converged without them. CCSD(T) is on restricted Hartree–Fock orbitals in x2c-TZVPPall, with a frozen core, and without the empty natural orbitals that MP2 and HSE06 hardly fill. MP2 adds those orbitals and the step to x2c-QZVPPall with diffuse functions, without extrapolating. Whatever the cluster leaves out, such as most of a molecule's binding by dispersion, stays the hybrid's. As a test of the cut, the change from r²SCAN+rVV10 to HSE06-D3(BJ) in the barrier differs by 0.02 eV between cluster and slab, or 1% of that value. In six steps of deposition, ωB97M-V's values on a cluster lay a mean 0.07 eV (6%) from its values on the whole slab in our DFT code, mostly binding more, and 0.19 eV (25%) for one adsorption.", "zero_point_terms": "They are harmonic, from the vibrations of 13 atoms at and around the reacting bonds, with all the others held. DFT's are from central differences of 0.03 Å, which soften the turning of an X–H, so that a free H₂'s or HF's reads up to about 200i cm⁻¹. "}, "known_errors": ["Where 17 saddles from the same search were set against experiments, mostly for small molecules on silicon and metals, r²SCAN+rVV10's energy from the gas was off by 0.38 eV on average (70% of their mean size), and too low in 16. Against seven measured activation energies of eliminations from silanes, halodisilanes and germanes in the gas, r²SCAN+rVV10 with zero-point terms was off by 0.18 eV on average (8%), and missed our mark on the changes between like reactions (0.28 eV off, or about 100% of their mean size). On those molecules ωB97M-V (7%) and CCSD(T) (5%) met our marks. The highest step of one atom's removal didn't predict the measured activation energies of eight whole etches of Si and SiO₂, and missed our mark. Three of those, all by halogens or their atoms, had a stage for which no path to a stable product was found, and the other five were off by 0.8 eV on average (about 80%). These checks, and any counts of repeated searches, are from calculations in our DFT code, another code. The quickest 26 of 28 steps that were searched afresh in both codes had the same sort of outcome, though in one a search found only a part of the path. Their r²SCAN+rVV10 barriers and other energies differed by a mean 0.018 eV (under 2%), and by at most 0.05 eV but for two reaction energies (0.13 and 0.28 eV), whose searches probably found different products. The other 2 weren't compared.", "In a random 44 steps with a whole barrier, a harder search from another seed moved that by a mean 0.04 eV (3%), and lowered no highest saddle by over 0.05 eV, but in two it found only a barrier 0.3 or 0.5 eV (5 or 48%) higher. Of eight with a partial or stray path, it lowered one by 1.05 eV (75% of those barriers' mean). Of 11 with no barrier, it gave a saddle in one. ", "Energies are electronic ones, extrapolated to no smearing, with no zero-point, thermal or entropy terms and no spin–orbit coupling. They hold for this slab and coverage, and the slab's size wasn't varied for this case.", "A lower adsorbed form may still lie nearby. "], "doubts": ["Some of these results are doubtful; see the notes after them."], "reacting_bonds": {"mechanism_searched": "The reacting Si atom gains F, and the N atom from which it parts gains H. The proton goes by way of a second HF, which takes it and gives up one of its own.", "site_and_mechanism": "by a relay", "bonds_to_form": ["Si85–F151", "F153–H152", "N94–H154"], "bonds_to_break": ["F151–H152", "F153–H154", "Si85–N94"]}, "outcome": "Two saddles were found on the path.", "values": [{"quantity": "barrier", "definition": "The energy of saddle 2 less that of the adsorbed complex. It's the path's largest rise from a minimum to a later saddle. The path itself starts 0.43 eV above the latter, and no barrier between those two was calculated.", "eV": {"r²SCAN+rVV10": 1.31, "CCSD(T) on a cluster": 1.34, "HSE06-D3(BJ)": 1.37, "rev-vdW-DF2": 1.19, "RPBE": 1.29, "ωB97M-V on a cluster": 1.3}, "agreement": "The slab's 3 methods with dispersion span 0.18 eV, or 14% of r²SCAN+rVV10's value.", "zero_point_term_to_add_eV": {"r²SCAN+rVV10": 0.04}}, {"quantity": "saddle's energy from the gas", "definition": "The energy of saddle 2 less that of the reactants apart. It's negative where the saddle lies below the gas's level.", "eV": {"r²SCAN+rVV10": 0.03, "CCSD(T) on a cluster": 0.37, "HSE06-D3(BJ)": 0.28, "rev-vdW-DF2": 0.08, "RPBE": 0.82, "ωB97M-V on a cluster": 0.23}, "agreement": "The slab's 3 methods with dispersion agree on the sign, and span 0.25 eV.", "zero_point_term_to_add_eV": {"r²SCAN+rVV10": 0.19}}, {"quantity": "reverse barrier", "definition": "The energy of saddle 2 less that of the path's end. It's the largest such rise on the way back from the path's end.", "eV": {"r²SCAN+rVV10": 0.77, "CCSD(T) on a cluster": 0.8, "HSE06-D3(BJ)": 0.75, "rev-vdW-DF2": 0.55, "RPBE": 0.41, "ωB97M-V on a cluster": 0.77}, "agreement": "The slab's 3 methods with dispersion span 0.22 eV, or 29% of r²SCAN+rVV10's value.", "zero_point_term_to_add_eV": {"r²SCAN+rVV10": 0.01}}, {"quantity": "adsorption energy", "definition": "The energy of the adsorbed complex less that of the reactants apart. It's negative where the gas binds, before it reacts. Only places near the reacting sites were searched.", "eV": {"r²SCAN+rVV10": -1.28, "CCSD(T) on a cluster": -0.98, "HSE06-D3(BJ)": -1.09, "rev-vdW-DF2": -1.1, "RPBE": -0.48, "ωB97M-V on a cluster": -1.07}, "agreement": "The slab's 3 methods with dispersion agree on the sign, and span 0.19 eV, or 15% of r²SCAN+rVV10's value. RPBE, without dispersion, has the same sign as r²SCAN+rVV10.", "zero_point_term_to_add_eV": {"r²SCAN+rVV10": 0.16}}, {"quantity": "reaction energy", "definition": "The energy of the products apart less that of the reactants apart. It's negative where the step releases energy. The surface after was relaxed from this path's end, and may not be in its lowest form.", "eV": {"r²SCAN+rVV10": -0.15, "CCSD(T) on a cluster": 0.06, "HSE06-D3(BJ)": 0.05, "rev-vdW-DF2": 0.07, "RPBE": 0.69, "ωB97M-V on a cluster": -0.02}, "agreement": "The slab's 3 methods with dispersion disagree on the sign, and span 0.22 eV, or 147% of r²SCAN+rVV10's value. RPBE, without dispersion, has the opposite sign to r²SCAN+rVV10. CCSD(T) on a cluster has the opposite sign to r²SCAN+rVV10.", "zero_point_term_to_add_eV": {"r²SCAN+rVV10": 0.11}}, {"quantity": "reaction energy to the lowest product found", "definition": "The same equation's energy, to the lowest product of a separate search over sites and conformers, which a learned potential proposed and DFT relaxed. No path to that product was calculated. This case's series take this value. Its route or site: by a relay. In it N79 is bonded to H154, Si43 and Si67; Si85 is bonded to O133, F151, N99 and N94; F151 is bonded to Si85; H154 is bonded to N79.", "eV": {"r²SCAN+rVV10": -0.37, "HSE06-D3(BJ)": -0.17, "rev-vdW-DF2": -0.22, "RPBE": 0.05}, "agreement": "The slab's 3 methods with dispersion agree on the sign, and span 0.20 eV, or 54% of r²SCAN+rVV10's value. RPBE, without dispersion, has the opposite sign to r²SCAN+rVV10."}, {"quantity": "reaction energy before anything leaves", "definition": "The energy of the path's end less that of the reactants apart. In r²SCAN+rVV10 the path's end lies 0.14 eV above the lowest adsorbed product found.", "eV": {"r²SCAN+rVV10": -0.74, "CCSD(T) on a cluster": -0.43, "HSE06-D3(BJ)": -0.47, "rev-vdW-DF2": -0.47, "RPBE": 0.41, "ωB97M-V on a cluster": -0.55}, "agreement": "The slab's 3 methods with dispersion agree on the sign, and span 0.27 eV, or 36% of r²SCAN+rVV10's value. RPBE, without dispersion, has the opposite sign to r²SCAN+rVV10.", "zero_point_term_to_add_eV": {"r²SCAN+rVV10": 0.19}}, {"quantity": "desorption energy of what leaves", "definition": "The energy of the products apart less that of the path's end. It includes the surface's relaxation afterwards, and no barrier to it was searched for. In r²SCAN+rVV10 its surface after the step lies 0.23 eV above the lowest product found, so a better way to the gas may need up to that much less. In r²SCAN+rVV10 the path's end lies 0.14 eV above the lowest adsorbed product found.", "eV": {"r²SCAN+rVV10": 0.59, "CCSD(T) on a cluster": 0.49, "HSE06-D3(BJ)": 0.53, "rev-vdW-DF2": 0.54, "RPBE": 0.28, "ωB97M-V on a cluster": 0.53}, "agreement": "The slab's 3 methods with dispersion agree on the sign, and span 0.06 eV, or 10% of r²SCAN+rVV10's value. RPBE, without dispersion, has the same sign as r²SCAN+rVV10.", "zero_point_term_to_add_eV": {"r²SCAN+rVV10": -0.08}}, {"quantity": "reaction energy to the lowest adsorbed product found", "definition": "The energy of a lower form of the path's end less that of the reactants apart. DFT had met it in this case's searches, and relaxed it again, but no path to it is given. The atoms that are to leave lie up to 5.6 Å from their places at the path's end, and the others up to 0.6 Å. No bond's length differs by over 15%. This adsorbed product's surface isn't in the lowest product's form, on which a lower adsorbed state probably exists.", "eV": {"r²SCAN+rVV10": -0.88, "HSE06-D3(BJ)": -0.61, "rev-vdW-DF2": -0.61, "RPBE": 0.32}, "agreement": "The slab's 3 methods with dispersion agree on the sign, and span 0.27 eV, or 31% of r²SCAN+rVV10's value. RPBE, without dispersion, has the opposite sign to r²SCAN+rVV10.", "zero_point_term_to_add_eV": {"r²SCAN+rVV10": 0.2}}, {"quantity": "desorption energy from the lowest adsorbed product found", "definition": "The energy of the products apart less that of this adsorbed product. It includes the surface's relaxation afterwards, and no barrier to it was searched for. It ends at the path's own surface after the step. In r²SCAN+rVV10 its surface after the step lies 0.23 eV above the lowest product found, so a better way to the gas may need up to that much less.", "eV": {"r²SCAN+rVV10": 0.73, "HSE06-D3(BJ)": 0.66, "rev-vdW-DF2": 0.68, "RPBE": 0.37}, "agreement": "The slab's 3 methods with dispersion agree on the sign, and span 0.07 eV, or 10% of r²SCAN+rVV10's value. RPBE, without dispersion, has the same sign as r²SCAN+rVV10.", "zero_point_term_to_add_eV": {"r²SCAN+rVV10": -0.1}}], "rate_constants": {"about": "log₁₀ of rates in s⁻¹ over one saddle at one site, by harmonic transition-state theory. Each takes its method's energies, and r²SCAN+rVV10's quantum vibrations of the atoms that the zero-point terms cover, with those under 50 cm⁻¹ raised to that. The spread is that of the methods with dispersion. It isn't the whole error, since tunnelling, other paths, anharmonic motion and the other atoms' entropy are left out. None is given where a barrier is too low for the theory, or from a molecule that the method binds by under 3kT. They haven't been checked against measurements, and aren't rates of growth or etching.", "tables": [{"of": "From the adsorbed complex over saddle 2. The molecule can desorb instead, so this doesn't rank gases by how readily they react.", "rates": [{"celsius": 25, "log10_per_second": {"r²SCAN+rVV10": -10.5, "CCSD(T) on a cluster": -11.1, "HSE06-D3(BJ)": -11.5, "rev-vdW-DF2": -8.5, "RPBE": -10.2, "ωB97M-V on a cluster": -10.3}, "spread_in_decades": 3.0}, {"celsius": 250, "log10_per_second": {"r²SCAN+rVV10": -0.7, "CCSD(T) on a cluster": -1.0, "HSE06-D3(BJ)": -1.3, "rev-vdW-DF2": 0.5, "RPBE": -0.5, "ωB97M-V on a cluster": -0.6}, "spread_in_decades": 1.8}, {"celsius": 600, "log10_per_second": {"r²SCAN+rVV10": 4.5, "CCSD(T) on a cluster": 4.3, "HSE06-D3(BJ)": 4.2, "rev-vdW-DF2": 5.2, "RPBE": 4.6, "ωB97M-V on a cluster": 4.6}, "spread_in_decades": 1.0}]}, {"of": "Backwards from the path's end over saddle 2. The molecule can desorb instead, so this doesn't rank gases by how readily they react.", "rates": [{"celsius": 25, "log10_per_second": {"r²SCAN+rVV10": -0.9, "CCSD(T) on a cluster": -1.3, "HSE06-D3(BJ)": -0.6, "rev-vdW-DF2": 2.9, "RPBE": 5.3, "ωB97M-V on a cluster": -0.9}, "spread_in_decades": 4.2}, {"celsius": 250, "log10_per_second": {"r²SCAN+rVV10": 4.7, "CCSD(T) on a cluster": 4.5, "HSE06-D3(BJ)": 4.9, "rev-vdW-DF2": 6.9, "RPBE": 8.3, "ωB97M-V on a cluster": 4.7}, "spread_in_decades": 2.4}, {"celsius": 600, "log10_per_second": {"r²SCAN+rVV10": 7.7, "CCSD(T) on a cluster": 7.6, "HSE06-D3(BJ)": 7.8, "rev-vdW-DF2": 9.0, "RPBE": null, "ωB97M-V on a cluster": 7.7}, "spread_in_decades": 1.4}]}]}, "notes": ["Where two minima follow each other on the path, the saddle between them wasn't located. They can differ in conformation or in bonding.", "The first search's path had its top at +0.03 eV from the reactants apart in r²SCAN+rVV10, and a saddle at which none of the step's bonds was clearly changing. So the search was repeated from another seed. That gave a path whose saddles and end reach +0.03 eV, and whose reaction energy, with any further reactions, is -0.15 eV. It was less sound or not clearly better, so this record gives the first. The first's reaction energy is -0.15 eV."], "states": {"about": "All of these are r²SCAN+rVV10's, unless a key names another method. An atom's number is its place in the cell, and a bonded neighbour is any atom within about 1.3 times the sum of the covalent radii, which at a saddle can be a mere contact. Energies count from the surface before the step, with any arriving gas far away. An imaginary wavenumber is from DFT's curvature along a direction that the optimiser's model gave, so its size is roughly a lower limit. Stiff vibrations are the harmonic ones above 1300 cm⁻¹, of the atoms around the reacting bonds alone. A slab's gap and edges are those of the whole thin slab at its k-points, surface states and underside included, so they aren't the material's own. Where a molecule has no bound empty level, its LUMO is a state of its box. The dipole is the whole cell's, and is positive where its positive end is on top. Bader's charges are from VASP's smooth valence density, in basins that critic2 found, and in tests lay up to 0.23 e from those of our DFT code (about 6% of Si's, and 10% of H's). ", "in_order": [{"state": "the surface before the step", "is": "a minimum", "lengths_Å": {"Si85–N94": 1.72}, "stiff_vibrations_per_cm": [3405, 3608], "bonded_neighbours_Å": {"Si85": "O133 1.63, N99 1.72, N94 1.72, N79 1.74", "N94": "Si88 1.72, Si91 1.72, Si85 1.72"}, "bader_charges_e": {"Si85": 3.13, "N94": -2.31}, "gap_eV": {"r²SCAN+rVV10": 4.63, "HSE06-D3(BJ)": 5.02}, "band_edges_from_the_vacuum_eV": {"r²SCAN+rVV10": {"highest_filled": -6.62, "lowest_empty": -1.99}, "HSE06-D3(BJ)": {"highest_filled": -7.26, "lowest_empty": -2.24}}, "dipole_e_Å": -1.22}, {"state": "the first arriving gas", "is": "a molecule of HF", "lengths_Å": {"F151–H152": 0.92}, "stiff_vibrations_per_cm": [4055], "bonded_neighbours_Å": {"F151": "H152 0.92", "H152": "F151 0.92"}, "bader_charges_e": {"F151": -0.77, "H152": 0.77}, "homo_lumo_gap_eV": {"r²SCAN+rVV10": 9.72, "HSE06-D3(BJ)": 10.73}}, {"state": "the second arriving gas", "is": "a molecule of HF", "lengths_Å": {"F153–H154": 0.92}, "stiff_vibrations_per_cm": [4055], "bonded_neighbours_Å": {"F153": "H154 0.92", "H154": "F153 0.92"}, "bader_charges_e": {"F153": -0.77, "H154": 0.77}, "homo_lumo_gap_eV": {"r²SCAN+rVV10": 9.72, "HSE06-D3(BJ)": 10.73}}, {"state": "the adsorbed complex", "is": "a minimum off the path, the lowest that was found with the gas whole, which may lie at another site", "energy_eV": -1.28, "lengths_Å": {"F153–H152": 4.05, "F151–H152": 0.97, "F153–H154": 0.98, "H154–O133": 1.52, "H152–O145": 1.54}, "stiff_vibrations_per_cm": [2858, 3086, 3525, 3562], "bonded_neighbours_Å": {"O133": "H136 0.98, Si85 1.68", "O145": "H148 0.98, Si91 1.65", "F151": "H152 0.97", "H152": "F151 0.97", "F153": "H154 0.98", "H154": "F153 0.98"}, "bader_charges_e": {"O133": -1.45, "O145": -1.5, "F151": -0.81, "H152": 0.77, "F153": -0.81, "H154": 0.76, "sum over the atoms from the gas": -0.09}, "gap_eV": {"r²SCAN+rVV10": 4.63, "HSE06-D3(BJ)": 5.01}, "dipole_e_Å": -1.13}, {"state": "the path's start", "is": "a minimum", "energy_eV": -0.85, "lengths_Å": {"Si85–F151": 3.3, "F153–H152": 1.57, "N94–H154": 1.82, "F151–H152": 0.96, "F153–H154": 0.96, "Si85–N94": 1.76}}, {"state": "saddle 1", "is": "a saddle", "energy_eV": -0.5, "lengths_Å": {"Si85–F151": 3.04, "F153–H152": 1.1, "N94–H154": 1.12, "F151–H152": 1.2, "F153–H154": 1.44, "Si85–N94": 1.83}, "angles_deg": {"H152–F151–Si85": 79, "N94–Si85–F151": 91, "F151–H152–F153": 167, "H154–F153–H152": 105, "F153–H154–N94": 171, "Si85–N94–H154": 97}, "stiff_vibrations_per_cm": [1309, 1320, 1367, 1482, 2141, 3234, 3470], "bonded_neighbours_Å": {"Si85": "O133 1.62, N99 1.68, N79 1.71, N94 1.83", "N94": "H154 1.12, Si88 1.80, Si91 1.80, Si85 1.83", "F151": "H152 1.20", "H152": "F153 1.10, F151 1.20", "F153": "H152 1.10", "H154": "N94 1.12"}, "bader_charges_e": {"Si85": 3.12, "N94": -2.17, "F151": -0.8, "H152": 0.74, "F153": -0.77, "H154": 0.59}, "gap_eV": {"r²SCAN+rVV10": 4.63, "HSE06-D3(BJ)": 5.04}, "dipole_e_Å": -1.6}, {"state": "intermediate 1", "is": "a minimum", "energy_eV": -0.53, "lengths_Å": {"Si85–F151": 3.06, "F153–H152": 1.0, "N94–H154": 1.07, "F151–H152": 1.39, "F153–H154": 1.72, "Si85–N94": 1.85}}, {"state": "intermediate 2", "is": "a minimum", "energy_eV": -0.05, "lengths_Å": {"Si85–F151": 1.75, "F153–H152": 0.95, "N94–H154": 1.04, "F151–H152": 2.84, "F153–H154": 2.0, "Si85–N94": 1.88}}, {"state": "saddle 2", "is": "a saddle", "energy_eV": 0.03, "lengths_Å": {"Si85–F151": 1.73, "F153–H152": 0.95, "N94–H154": 1.04, "F151–H152": 3.28, "F153–H154": 1.88, "Si85–N94": 1.94}, "angles_deg": {"H152–F151–Si85": 89, "N94–Si85–F151": 110, "F151–H152–F153": 77, "H154–F153–H152": 85, "F153–H154–N94": 156, "Si85–N94–H154": 100}, "stiff_vibrations_per_cm": [3126, 3428, 3505, 3791], "bonded_neighbours_Å": {"Si85": "O133 1.72, F151 1.73, N99 1.74, N79 1.81, N94 1.94", "N94": "H154 1.04, Si91 1.82, Si88 1.84, Si85 1.94", "F151": "Si85 1.73", "H152": "F153 0.95", "F153": "H152 0.95", "H154": "N94 1.04"}, "bader_charges_e": {"Si85": 3.15, "N94": -2.06, "F151": -0.86, "H152": 0.8, "F153": -0.82, "H154": 0.52}, "gap_eV": {"r²SCAN+rVV10": 4.64, "HSE06-D3(BJ)": 5.01}, "dipole_e_Å": -1.16}, {"state": "the path's end", "is": "a minimum", "energy_eV": -0.74, "lengths_Å": {"Si85–F151": 1.62, "F153–H152": 0.97, "N94–H154": 1.01, "F151–H152": 4.32, "F153–H154": 2.85, "Si85–N94": 2.95}, "stiff_vibrations_per_cm": [3054, 3475, 3481, 3807], "bonded_neighbours_Å": {"Si85": "F151 1.62, O133 1.65, N99 1.69, N79 1.71", "N94": "H154 1.01, Si91 1.69, Si88 1.71", "F151": "Si85 1.62", "H152": "F153 0.97", "F153": "H152 0.97", "H154": "N94 1.01"}, "bader_charges_e": {"Si85": 3.17, "N94": -2.01, "F151": -0.88, "H152": 0.76, "F153": -0.81, "H154": 0.48}, "gap_eV": {"r²SCAN+rVV10": 4.64, "HSE06-D3(BJ)": 5.05}, "dipole_e_Å": -1.1}, {"state": "the surface after the step", "is": "a minimum", "lengths_Å": {"Si85–F151": 1.62, "N94–H154": 1.02, "Si85–N94": 2.84}, "stiff_vibrations_per_cm": [3449, 3470, 3795], "bonded_neighbours_Å": {"Si85": "F151 1.62, O133 1.65, N99 1.69, N79 1.71", "N94": "H154 1.02, Si91 1.71, Si88 1.72", "F151": "Si85 1.62", "H154": "N94 1.02"}, "bader_charges_e": {"Si85": 3.17, "N94": -2.0, "F151": -0.88, "H154": 0.48}, "gap_eV": {"r²SCAN+rVV10": 4.64, "HSE06-D3(BJ)": 5.01}, "band_edges_from_the_vacuum_eV": {"r²SCAN+rVV10": {"highest_filled": -6.41, "lowest_empty": -1.77}, "HSE06-D3(BJ)": {"highest_filled": -7.05, "lowest_empty": -2.04}}, "dipole_e_Å": -1.04}, {"state": "the leaving gas", "is": "a molecule of HF", "lengths_Å": {"F153–H152": 0.92}, "stiff_vibrations_per_cm": [4054], "bonded_neighbours_Å": {"H152": "F153 0.92", "F153": "H152 0.92"}, "bader_charges_e": {"H152": 0.78, "F153": -0.78}, "homo_lumo_gap_eV": {"r²SCAN+rVV10": 9.71, "HSE06-D3(BJ)": 10.72}}]}, "structures": {"about": "Positions in Å of the reacting groups and the atoms that hold them, with the vacuum along +z. The minima and saddles are r²SCAN+rVV10's. The slab is periodic in its plane, so two bonded atoms may be printed a cell apart.", "the path's start": "N79 1.98 1.40 11.55; Si85 1.54 2.20 13.01; Si88 3.90 4.03 13.01; Si91 1.13 5.18 13.01; N94 2.19 3.81 13.23; N99 -0.15 2.41 12.96; O133 2.12 1.33 14.27; F151 0.15 2.23 16.00; H152 0.76 2.95 16.14; F153 2.08 3.79 16.00; H154 2.20 3.87 15.05", "saddle 1": "N79 2.00 1.40 11.53; Si85 1.52 2.13 13.00; Si88 3.94 4.03 13.02; Si91 1.10 5.21 13.02; N94 2.18 3.81 13.33; N99 -0.14 2.42 12.91; O133 2.10 1.28 14.25; F151 0.15 2.04 15.71; H152 0.95 2.92 15.88; F153 1.82 3.61 15.86; H154 2.11 3.77 14.45", "saddle 2": "N79 1.92 1.38 11.64; Si85 1.45 1.98 13.28; Si88 3.98 4.02 13.01; Si91 1.11 5.15 12.99; N94 2.21 3.76 13.42; N99 -0.11 2.60 12.81; O133 2.78 1.25 14.09; F151 0.63 1.57 14.75; H152 0.87 4.69 15.71; F153 1.59 4.28 16.17; H154 2.25 3.86 14.46", "the path's end": "N79 1.84 1.21 11.56; Si85 1.05 1.36 13.07; Si88 3.97 4.05 13.06; Si91 1.17 5.24 13.04; N94 2.29 4.02 13.38; N99 -0.13 2.56 12.87; O133 2.08 1.50 14.34; F151 0.13 0.14 13.60; H152 -0.15 4.12 15.26; F153 -0.37 3.25 15.64; H154 2.06 3.39 14.15"}, "notes_on_the_results": {"doubts": ["The crystal's own narrow channels run straight through the slab, to its held back. Its lowest empty level lies at its back.", "The path's start lies 0.43 eV above the adsorbed complex. No path up to it was converged, so a higher saddle may lie there.", "Intermediate 2 lies 0.48 eV above intermediate 1. No path up to it was converged, so a higher saddle may lie there.", "At saddle 2 none of the step's own bonds is clearly forming or breaking: each is either well beyond a bond's length or little changed by the unstable mode, in which F151 moves most. So it's either a very loose saddle or that of another motion on the way, such as a group's turning. Values that rest on it are this path's, and a better path may lie lower."]}, "run_times": ["search for the lowest product with the learned potential PET-MAD and D3(BJ), 2 runs (152 to 154 atoms): 563 to 1,097 s each on 16 vCPUs (AMD EPYC, Intel Xeon).", "search for the step's paths with the learned potential PET-MAD and D3(BJ), 2 runs (154 atoms): 6,841 to 11,227 s each on 16 vCPUs (AMD EPYC).", "starts for a second search with the learned potential PET-MAD and D3(BJ), 2 runs (154 atoms): 523 to 695 s each on 8 vCPUs (AMD EPYC).", "searches for saddles and their ends with a learned potential, and not DFT, 2 runs (154 atoms): 138 to 251 s each on one shared H100.", "single points on a second search's paths with the learned potential PET-MAD and D3(BJ), 2 runs (154 atoms): 290 to 328 s each on 4 vCPUs (AMD EPYC, Intel Xeon).", "first guesses at the step's saddles with the learned potential PET-MAD and D3(BJ) (152 atoms): 419 s on 16 vCPUs (AMD EPYC).", "relaxations with a learned potential, and not DFT (152 atoms): 78 s on one shared H100.", "checks of the proposed structures with the learned potential PET-MAD and D3(BJ) (152 atoms): 43 s on 8 vCPUs (AMD EPYC).", "search for adsorbed complexes with the learned potential PET-MAD and D3(BJ), 2 runs (154 atoms): 758 to 1,177 s each on 16 vCPUs (AMD EPYC, Intel Xeon).", "single points of a molecule or a capped cluster in HSE06-D3(BJ), ωB97M-V, r²SCAN+rVV10, in a triple-zeta basis, in PySCF, 8 runs (2 to 22 atoms): 6 to 215 s each on 8 vCPUs (AMD EPYC, Intel Xeon).", "CCSD(T) of a molecule or a capped cluster in a triple-zeta basis, with MP2 in a quadruple-zeta one, in PySCF, 6 runs (18 to 22 atoms): 515 to 1,485 s each on 16 vCPUs (AMD EPYC, Intel Xeon).", "CCSD(T) of a molecule or a capped cluster in a triple-zeta basis, with MP2 in a quadruple-zeta one, in PySCF, 2 runs (2 atoms): 6 to 10 s each on 8 vCPUs (AMD EPYC)."]}